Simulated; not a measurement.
{"formula": "K2CdO2", "space_group": "Pbcn", "property": "point defect", "of": {"defect": "Cd vacancy"}, "method": {"name": "r²SCAN supercell at one k-point, searched from several starting structures in PBEsol, corrected for its size, and set against HSE06's band edges", "program": "VASP 6.6.1, with our DFT code for the band edges and the permittivity, and pydefect 0.10.1 for the correction", "known_error": "This sort of defect wasn't checked systematically, but donors' levels deeper than 0.1 eV were 0.4 eV from measured ones on average, and anion vacancies' 0.6 eV, and localised holes were up to 0.8 eV too deep; formation energies were 0.5 eV off for Schottky and Frenkel pairs, nearly all in halides, and a like calculation of neutral oxygen vacancies was 0.8 eV off."}, "notes": ["The remaining notes are on the crystal's structure and ground state.", "The gap of an oxide of Zn, Cd, In or tetravalent Sn in r²SCAN is often half the real one."], "caution": "Some of these results are doubtful; see the notes after them.", "structure": {"cell": {"a": 9.974, "b": 6.173, "c": 6.196}, "sites": [["K", "8d", 0.1554, 0.102, 0.1087], ["Cd", "4c", 0, 0.5388, 0.25], ["O", "8d", 0.0992, 0.3003, 0.4794]], "relaxed_in": "r²SCAN", "starting_structure": "a measured one from the Crystallography Open Database"}, "values": {"host_band_gap_eV": 2.73, "stable_charges": [1, 0, -1, -2], "transition_levels": [{"charges": "+1/0", "above_valence_band_eV": 0.86, "below_conduction_band_eV": 1.87}, {"charges": "0/-1", "above_valence_band_eV": null, "below_conduction_band_eV": null}, {"charges": "-1/-2", "above_valence_band_eV": 1.85, "below_conduction_band_eV": 0.88, "kind": "hole localised at the defect"}], "formation_energy_with_fermi_level_at_valence_band_top_eV": {"+1": 1.45, "0": 2.31, "-1": 3.2, "-2": 5.05}, "formation_energy_with_fermi_level_in_mid_gap_eV": 1.84, "growth_for_these_energies": {"favours_the_defect": "most", "chemical_potentials_from_elements_at_0_K_eV": {"Cd": -1.69}, "in_equilibrium_with": ["O₂ gas at 1000 K and 1 bar", "solid K₆CdO₄ from the Materials Project"]}, "opposite_growth": {"chemical_potentials_from_elements_at_0_K_eV": {"Cd": -0.04}, "in_equilibrium_with": ["solid KCd₁₃ from the Materials Project", "solid CdO from the Materials Project"], "adds_to_formation_energy_eV": 1.66}, "unpaired_electrons": {"+1": 1, "0": 0, "-1": 1, "-2": 0}, "capture_of_a_carrier": {"charge_before": -1, "captures": "electron", "zero_phonon_line_eV": 0.88, "relaxation_energy_eV": 0.68, "mean_phonon_energy_meV": null, "huang_rhys_factor": null, "classical_barrier_to_nonradiative_capture_eV": null, "emission_peak_if_radiative_eV": null, "emission_width_at_300_K_eV": null}}, "ground_state": {"method": "r²SCAN", "program": "our DFT code", "energy_above_hull_meV_per_atom": 0, "magnetic_order": "none"}, "notes_on_the_results": {"notes": ["Charges from +2 to −2 were calculated, in a supercell of 80 atoms whose images lie 12.3 Å apart. There, at one mean-value k-point, away from Γ, VASP relaxed a range of defect structures with PBEsol, and then, with r²SCAN, the best at each charge that the defect held. A relaxation stops, often at its first step in the second functional, once it is predicted to gain under 4 meV more in the first or 8 meV in the second, and that gain is counted. One that runs out of steps may have up to 50 meV left. The size correction (after Kumagai and Oba) uses a static permittivity of 8.4 to 11.5 by axis.", "Aligned by the mean electrostatic potential, HSE06's valence-band top lies 0.67 eV below r²SCAN's, and its conduction-band bottom 0.25 eV above r²SCAN's, whose gap is 1.81 eV with the supercell's settings. Unless it is said below, a deep level stays put while those edges move, so its depth changes by that edge's shift.", "The level (0/−1) isn't settled, since if the localised hole comes out too deep, it comes out too near the valence band. The crossing (0/−2) doesn't depend on that, and lies 1.37 eV above the valence-band top. At the level (−1/−2) the hole is localised on a pair of O that were 3.63 Å apart. Its energy is taken from the orbital that it empties, in the distorted cell with that orbital filled, since r²SCAN would spread it out, and moves with the valence-band top from r²SCAN to HSE06.", "At a charge of −2, its 4 nearest O (at first 2.19 to 2.27 Å away) move about 0.45 Å outwards. At a charge of 0, one O atom nearby moves 2.8 Å, into the empty site, and then has 1 O at 1.52 Å. At a charge of +1, with one unpaired electron and 84% of the atoms' spin on two O, one O atom nearby moves 2.8 Å, into the empty site, and then has 1 O at 1.36 Å. At a charge of −1 the defect has the localised hole. It is shared by two O, which close from 3.63 to 3.10 Å and hold 54% and 28% of its orbital.", "At a charge of −1 the defect can capture an electron from the conduction-band bottom, which frees 0.88 eV. The atoms then move, and give 0.68 eV to phonons, so the emission peaks at 0.20 eV. Of that relaxation, 0.32 eV is the correction for the cell's size, mostly for the ions' polarisation beyond it. The motion and its forces are only those within the cell. By the forces that set off that motion, the phonons' mean energy is 41 meV, and so the Huang–Rhys factor is 17. That makes the band 0.39 eV wide at half its height in the cold, and 0.48 eV at 300 K. The two states' parabolas cross 0.01 eV up, which is the classical barrier to capture without light. The atoms can also come to rest in another structure, as the check of that charge shows. Any error in HSE06's gap passes into these energies. One pair of parabolas doesn't describe a move with two such ends, so the phonons' energy, the Huang–Rhys factor, the width and the barrier can't be trusted. By these energies so much of what the capture frees goes to phonons that it would hardly give light, so its peak and width are only for information. In our tests in GaN, this method's emission peaks were 0.15 to 0.9 eV too low.", "At a charge of 0 or above, the vacancy's holes can bond the anions around it in many ways. So further starting structures brought those anions together, or moved one towards the empty site. The most promising new structures, if any, were also relaxed in r²SCAN, and count where it finds them clearly lower. A still lower one isn't ruled out. Its structures include those of a second search, for the crystal's doping limits, which chooses its own starting structures and charges. As a check, the structure that traps the hole was relaxed in r²SCAN without it, at a charge of −2. It ended in another structure, 0.04 eV below the state that is counted, or level with it with the size correction. The values leave that gain out.", "By this method a hole also traps itself in the perfect crystal, by 0.46 eV, so no more than the rest of its depth binds it to the defect.", "These numbers aren't settled, and are only for information. Counted from the valence-band top, the runs put the level (0/−1) at 0.89 eV.", "O₂ is taken as no richer than at 1000 K and 1 bar, and all else is at 0 K. With the Fermi level less than 0.20 eV below the conduction-band bottom its energy is below zero, so it would form until it had pushed the Fermi level back.", "The charge 0 is stable by only 0.02 eV, which is within this method's error, so it may not be stable at all. Only the nearest neighbours are listed, so longer bonds may be left out. HSE06 often makes so wide a gap too narrow, by a few tenths of an eV or, in the widest, by over 2 eV, so levels may lie further from one edge or both than is given, and one just inside the true gap may be missed. The edges' error also passes into the formation energies of charged states, and of those with a shallow or localised carrier.", "The remaining notes are on the crystal's structure and ground state.", "Learned potentials relaxed some other structures of this formula and put them higher, and DFT didn't calculate them, so one may still be lower."]}, "run_times": {"this_property": ["Our DFT code, r²SCAN single point (20 atoms, 24 k-points): 21 s on 4 vCPUs (Intel Xeon).", "Our DFT code, HSE06 single point (20 atoms, 24 k-points): 69 s on 16 vCPUs (AMD EPYC).", "Our DFT code, r²SCAN single point with band energies (20 atoms, 75 k-points, bands at 4 k-points): 37 s on 4 vCPUs (Intel Xeon).", "Our DFT code, r²SCAN DFPT Γ-point phonons, permittivity and Born charges with their ground state (20 atoms, 36 k-points, further k-points of its own for the field's response): 97 s on 16 vCPUs (AMD EPYC).", "pydefect, finite-size charge corrections, 34 runs: 2 to 4 s each on 4 vCPUs, summing to 77 s.", "A calculation may also rest on runs that weren't added for it.", "Its runs, timed or not, include those on the perfect crystal, and any on an element, but not those behind its hull of competing phases."]}}